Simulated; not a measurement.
{"formula": "NiS", "space_group": "P6_3/mmc", "property": "relaxed structure and ground state", "method": {"name": "MS2", "program": "VASP 6.6.1", "in_general": "The crystal is relaxed with density functional theory in VASP, a plane-wave PAW code, using MS2, a meta-GGA functional, with spin. DFT starts from a learned potential's guess (PET-MAD or PET-OMat) where that lies near the starting structure, and from the starting structure too where the guess goes far. A few collinear magnetic orders are tried wherever a moment survives, and the relaxation keeps the starting symmetry unless such an order lowers it. All this is at 0 K, for perfectly ordered crystals, without zero-point energy, spin–orbit coupling, a Hubbard U or long-range dispersion forces. VASP gives the energies, forces and stresses, and our own optimiser moves the atoms and the cell, with the stress corrected for the finite cutoff. In our tests, runs on one structure settled in states up to 0.17 eV per atom apart, and volumes were up to 8% too small."}, "values": {"volume_Å3_per_atom": 14.02, "density_g_per_cm3": 5.37, "formation_energy_eV_per_atom": -0.471, "band_gap_eV": 0.97, "least_direct_gap_eV": 1.33, "magnetic_order": "antiferromagnetic", "net_spin_moment_μB_per_formula_unit": 0.0, "largest_atomic_spin_moment_μB": 1.28}, "structure": {"cell": {"a": 3.465, "c": 5.394}, "sites": [["Ni", "2a", 0, 0, 0], ["S", "2c", "1/3", "2/3", 0.25]], "relaxed_in": "MS2", "starting_structure": "a measured one from the Crystallography Open Database", "before_relaxation": {"space_group": "P6_3/mmc", "cell": {"a": 3.439, "c": 5.351}, "sites": [["Ni", "2a", 0, 0, 0], ["S", "2c", "1/3", "2/3", 0.25]]}}, "measured": ["Measured at 300 K: a = 3.439 Å and c = 5.351 Å (Trahan et al., Physical Review B, 1970; COD 9009240). The relaxed volume is 2.3% larger."], "notes_on_the_results": {"notes": ["Relaxed NiS: space group P6_3/mmc, 4 atoms in the primitive cell, 14.02 Å³ per atom, 5.37 g/cm³", "Neighbours: Ni has 6 S at 2.41 Å and 2 Ni at 2.70 Å [NiS₆ octahedron]. S has 6 Ni at 2.41 Å.", "Formation energy: −0.471 eV per atom, from ferromagnetic fcc Ni (space group Fm-3m) and orthorhombic S₈ (space group Fddd).", "Magnetism: antiferromagnetic, with no net moment. Spins are opposed in all of the Ni–Ni pairs at 2.70 Å and in none at 3.47 Å. The spins form alternating (001) layers, 2.7 Å apart. The moments within atomic spheres, whose radii are about 0.4 of each atom's shortest bond and so grow with it, are Ni ±1.28 μB.", "This is the lowest state found from ten collinear starts. On the structure relaxed from parallel spins, rougher runs with fewer k-points give the states these energies in meV per Ni, by the share of Ni–Ni pairs that are opposed: this order (all at 2.75 Å, none at 3.49 Å, all at 4.44 Å and none at 6.04 Å), −286; half at 2.75 Å, none at 3.49 Å, half at 4.44 Å and none at 6.04 Å, −183; half at 2.75 Å, 2/3 at 3.49 Å, half at 4.44 Å and 1/3 at 6.04 Å, −170; all at 2.75 Å, 2/3 at 3.49 Å, 1/3 at 4.44 Å and 2/3 at 6.04 Å, −164; parallel, 0. With each relaxed and with the full k-points, this state lies 300 meV per Ni below parallel spins. The list leaves out further states, from −159 up. In the list, the state at 0 is a metal.", "Band gap (MS2): 0.97 eV, indirect, from A to a point near k = (0.24, 0, 0.41). The least direct gap is 1.33 eV, at a point near k = (0.2, 0, 0.43). Here k is in the reciprocal axes of the conventional cell."]}, "run_times": {"this_calculation": ["VASP, MS2 single point, 11 runs: from 70 s (4 atoms, 486 k-points, light settings) to 12 min (8 atoms, 300 k-points, spin-polarised, light settings) on 4 vCPUs, summing to 58 min.", "VASP, MS2 single point, 3 runs (16 atoms, 216 k-points, spin-polarised, light settings): 13 to 26 min each on 16 vCPUs (AMD EPYC), summing to 55 min.", "The learned potential PET-OMat, finite-difference Hessian to precondition DFT's relaxation, 5 runs: from 9 s to 10 s (both of those: 4 atoms) on 4 vCPUs (AMD EPYC), summing to 48 s.", "VASP, MS2 relaxation, 5 runs (spin-polarised): from 5.0 min (4 atoms, 108 k-points, 4 steps) to 23 min (8 atoms, 168 k-points, 6 steps) on 16 vCPUs, summing to 61 min.", "VASP, MS2 single point with band energies (4 atoms, 486 k-points, bands at 309 k-points, spin-polarised): 9.5 min on 16 vCPUs (Intel Xeon).", "Together these used 37 vCPU-hours."]}}